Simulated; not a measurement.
{"formula": "LaMgZn2", "space_group": "P6_3/mmc", "property": "relaxed structure and formation energy", "method": {"name": "r²SCAN", "program": "dft", "known_error": "On alloys and other crystals with few anions or none in our tests, it missed measured formation enthalpies by 0.05 eV per atom and volumes by 1.5% on average. Its competing phases and elements may have used any of our builds. Put on one zero, their energies agreed within 0.13 meV per atom in nine of ten, but about one magnetic run in fifty ended in another state."}, "notes": ["A learned potential took the relaxation's first steps, and DFT finished it. No distortion of lower symmetry was looked for, except any that an order of spins or orbitals brings, so the crystal may be unstable against one.", "The hull is built from a list of measured and predicted phases of these elements, in the same method. Most of those were relaxed by a learned potential and then loosely by DFT, which in a few left the potential's cell as it was.", "The states at the Fermi level are averaged over about 0.1 eV.", "The formation energy is relative to double hcp La, hcp Mg and hcp Zn."], "structure": {"cell": {"a": 4.869, "c": 8.751}, "sites": [["La", "2c", "1/3", "2/3", 0.25], ["Mg", "2a", 0, 0, 0], ["Zn", "4f", "1/3", "2/3", 0.5983]], "relaxed_in": "r²SCAN", "before_relaxation": {"source": "a calculated one from the Open Quantum Materials Database", "space_group": "P6_3/mmc", "cell": {"a": 4.863, "c": 8.788}, "sites": [["La", "2c", "1/3", "2/3", 0.25], ["Mg", "2a", 0, 0, 0], ["Zn", "4f", "1/3", "2/3", 0.597]]}}, "values": {"formation_energy_eV_per_atom": -0.341, "energy_above_hull_meV_per_atom": 0, "cohesive_energy_eV_per_atom": 2.49, "band_gap_eV": 0.0, "states_at_fermi_level_per_eV_per_atom": 0.37, "unenhanced_sommerfeld_coefficient_mJ_per_K2_per_mol_of_atoms": 0.87, "density_g_per_cm3": 5.43, "volume_Å3_per_atom": 22.46, "magnetic_order": "none", "dimensions_of_bonding": 3, "is_polar": false, "nearest_neighbours_Å": {"Zn–Zn": 2.66, "Mg–Zn": 2.94, "La–Zn": 3.05}, "neighbours": {"La": "8 Zn (2 at 3.05 and 6 at 3.11 Å) and 6 Mg at 3.56 Å", "Mg": "6 Zn at 2.94 Å and 6 La at 3.56 Å", "Zn": "4 Zn (1 at 2.66 and 3 at 3.30 Å), 3 Mg at 2.94 Å and 4 La (1 at 3.05 and 3 at 3.11 Å)"}, "lowest_mixture_of_other_formulas": [{"formula": "La2Mg3Zn3", "space_group": "R3m", "share_of_atoms": 0.444, "formation_energy_eV_per_atom": -0.285, "structure_is_from": "Alexandria"}, {"formula": "La3Mg3Zn8", "space_group": "Immm", "share_of_atoms": 0.389, "formation_energy_eV_per_atom": -0.329, "structure_is_from": "Alexandria"}, {"formula": "LaZn2", "space_group": "Imma", "share_of_atoms": 0.167, "formation_energy_eV_per_atom": -0.4, "structure_is_from": "the Materials Project"}], "energy_above_that_mixture_meV_per_atom": -20}, "measured": ["Measured on LaMgZn2 (phase not stated): Sommerfeld coefficient 1.35 mJ/(K²·mol of atoms) (polycrystal, specific heat).", "Measured on LaMgZn2 (phase not stated): band gap 0 eV (a metal, no gap)."], "notes_on_the_results": {"notes": ["Another structure of this formula, one from the Materials Project in space group Fm-3m, is level with the crystal, and its volume is about 2% smaller.", "No lower state came from starting with parallel or opposed spins."]}, "run_times": {"relaxation_and_ground_state": ["The learned potential PET-MAD, first guess at the structure, which DFT may not use (8 atoms): 17 s on 4 vCPUs (AMD EPYC).", "r²SCAN single point, 9 runs: from 8 s (8 atoms, 196 k-points, light settings) to 20 s (16 atoms, 98 k-points, spin-polarised, light settings) on 4 vCPUs (AMD EPYC), summing to 99 s.", "r²SCAN single point, 2 runs (16 atoms, 128 k-points, spin-polarised, light settings): 10 to 14 s each on 16 vCPUs (AMD EPYC).", "r²SCAN relaxation (8 atoms, 320 k-points, 5 steps): 17 s on 4 vCPUs (AMD EPYC).", "r²SCAN relaxation (8 atoms, 600 k-points, 4 steps): 11 s on 16 vCPUs (AMD EPYC).", "r²SCAN single point with band energies (8 atoms, 320 k-points, bands at 128 k-points): 11 s on 4 vCPUs (AMD EPYC).", "Together these used 19 vCPU-minutes."]}}